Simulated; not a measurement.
{"formula": "Sr2Ca2Pd3", "space_group": "C2/m", "property": "optical response and colour of a metal", "method": {"name": "r²SCAN", "program": "dft", "known_error": "In our tests on 21 metals, its reflectance near 633 nm missed the measured one by 4 percentage points in the median, but by 19 to 28 in copper, TiN and AuAl₂, and in an earlier test by 38 in VN."}, "notes": ["The spectrum is that of independent particles, without local fields or spin–orbit coupling. The free electrons' damping isn't calculated, but taken as 0.1 eV. The transitions between bands are smeared by 0.1 eV, and their lifetimes, which would smooth peaks and dips, are left out.", "A reflectance is a flat surface's at normal incidence, and the colour is that of its mirror reflection in daylight. They and ε are means over polarisations. The film is free-standing and has that mean ε, and the sunlight is AM1.5G. The sphere is far smaller than the wavelength, and a value for a range is a mean over photon energy.", "The lowest plasmon is taken as the first energy at which ε₁ rises through zero with an ε₂ under 2, or under 5 if that zero is sharp. The strongest peak of energy loss can lie far higher."], "values": {"unscreened_plasma_energy_of_free_electrons_eV": 3.41, "least_unscreened_plasma_energy_over_polarisations_eV": 2.72, "polarisation_of_plasmon_and_onset": "in the direction in which the crystal conducts best", "lowest_plasmon_eV": 6.44, "interband_onset_eV": null, "reflectance_percent": {"450 nm": 39, "550 nm": 47, "633 nm": 55, "650 nm": 56}, "permittivity_at_633_nm": {"ε1": -5.0, "ε2": 9.2}, "interband_ε2": {"0.5 eV": 55, "0.75 eV": 34, "1 eV": 24, "1.25 eV": 19, "1.5 eV": 14, "2 eV": 8.6, "3 eV": 5.6, "5 eV": 3.5}, "plasmonic_quality_−ε1/ε2_at_633_nm": 0.55, "colour_CIELAB": {"L*": 75, "a*": 3, "b*": 9, "C*": 10}, "sunlight_absorbed_by_an_opaque_piece_percent": 44, "daylight_through_a_10_nm_film_percent": 48, "width_of_hyperbolic_range_eV": 0.0, "absorption_of_a_small_sphere_in_water_um2_per_um3": {"400 to 700 nm": 32, "700 to 1350 nm": 8.2}, "mean_interband_ε2_from_800_to_2500_nm": 27}, "structure": {"cell": {"a": 11.827, "b": 4.555, "c": 9.039, "beta": 129.05}, "sites": [["Sr", "4i", 0.0843, 0, 0.3829], ["Ca", "4i", 0.3224, 0, 0.9331], ["Pd", "2a", 0, 0, 0], ["Pd", "4i", 0.3523, 0, 0.327]], "relaxed_in": "r²SCAN", "starting_structure": "a calculated one from the Alexandria database"}, "ground_state": {"method": "r²SCAN", "program": "dft", "energy_above_hull_meV_per_atom": 64, "magnetic_order": "none"}, "notes_on_the_results": {"notes": ["The free electrons' plasma energy is 3.41 eV (4.2 nearly perpendicular to the bc plane, 3.1 along b and 2.7 at 6° from c). The plasmon is given for light polarised in the direction in which the crystal conducts best. With the transitions between bands, the lowest plasmon lies at 6.44 eV, where that polarisation's ε₁ rises through zero and ε₂, with the free electrons' part, is 1.9.", "For light polarised in the direction in which the crystal conducts best, the ε₂ of the transitions between bands is already over 1 at 0.3 eV, the lowest energy that is looked at, so no onset is given. A clear window, in which it stays under 1 just above the plasmon, is looked for only where the plasmon lies under 5 eV.", "At 633 nm, by axis, ε is −8.4 + 9.8i at 52° from a, −4.1 + 8.0i along b and −2.5 + 9.7i at 13° from c. Depending on the polarisation, the reflectance runs from 48 to 64%, a contrast of 16 points.", "The absorption of a small sphere of it in water has no strong, clear peak between 0.5 and 5 eV, but rises to 103 μm² per μm³ by 5 eV. The sphere's plasmon needs ε₁ near −3.5 and a small ε₂.", "From 2.44 eV to 4.08 eV, ε₁ is negative for one polarisation and positive for another, and that is the widest of several such stretches. But to count as hyperbolic it has to be larger in size than ε₂ in both, and no such range is 0.05 eV wide. Within that stretch it comes nearest at 3.00 eV, where ε is −3.1 + 4.8i at 52° from a and 2.7 + 5.8i along b."]}, "run_times": {"this_property": ["r²SCAN single point with independent-particle optics (7 atoms, 300 k-points, 136 bands, k·p interpolation between the k-points): 2.1 min on 4 vCPUs (AMD EPYC)."]}}